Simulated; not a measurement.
{"formula": "Sc4NiAu3", "space_group": "P4/mmm", "property": "plasma frequency and Fermi velocity", "method": {"name": "r²SCAN", "program": "The DFT code and BoltzTraP2 26.3.1", "known_error": "In our tests on 28 metals, its plasma frequencies missed the measured ones by 13% in the median and were mostly too high, most of all in the magnets Fe and FeSn, at 1.7 and 2.6 times the measured."}, "notes": ["BoltzTraP2 interpolated the bands from 144 irreducible k-points. The sums over the Fermi surface are at 300 K, without spin–orbit coupling. The plasma frequency is Drude's, unscreened. All electrons are taken to have one mean free path λ, which isn't calculated. Correlations that make electrons heavier are left out."], "structure": {"cell": {"a": 3.303, "c": 13.523}, "sites": [["Sc", "2g", 0, 0, 0.1118], ["Sc", "2g", 0, 0, 0.3705], ["Ni", "1c", 0.5, 0.5, 0], ["Au", "1d", 0.5, 0.5, 0.5], ["Au", "2h", 0.5, 0.5, 0.2415]], "relaxed_in": "r²SCAN", "starting_structure": "a calculated one from the Alexandria database"}, "values": {"plasma_frequency_eV": 5.62, "rms_fermi_velocity_1e5_m_per_s": 6.01, "resistivity_times_mean_free_path_1e-16_ohm_m2": 9.78, "lowest_plasma_frequency_eV": 5.58, "highest_plasma_frequency_eV": 5.64, "resistivity_times_mean_free_path_along_best_axis_1e-16_ohm_m2": 9.29, "resistivity_times_mean_free_path_along_worst_axis_1e-16_ohm_m2": 10.9}, "ground_state": {"method": "r²SCAN", "program": "dft", "energy_above_hull_meV_per_atom": 17, "magnetic_order": "none"}, "notes_on_the_results": {"notes": ["The plasma frequency is 5.64 eV in the ab plane and 5.58 along c, with a root mean square of 5.62. On their own k-mesh, these sums have 0.62 states per eV and atom at the Fermi level.", "The resistivity times λ is 9.29 × 10⁻¹⁶ Ω m² in the ab plane and 10.9 along c, with a harmonic mean of 9.78."]}, "run_times": {"this_property": ["r²SCAN single point with band energies, 2 runs (8 atoms, 288 k-points): 19 s (bands at 63 k-points) and 24 s (bands at 144 k-points) on 4 vCPUs (AMD EPYC).", "r²SCAN single point with band energies (8 atoms, 288 k-points, bands at 320 k-points): 13 s on 16 vCPUs (AMD EPYC).", "BoltzTraP2, band interpolation and Boltzmann transport, 2 runs (8 atoms, 8 bands): 8 s (63 irreducible k-points) and 9 s (144 irreducible k-points) on 4 vCPUs (AMD EPYC).", "Together these used 7.5 vCPU-minutes."]}}